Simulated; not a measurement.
{"formula": "KN2", "space_group": "C2/m", "property": "magnetic ground state among collinear orders", "method": {"name": "r²SCAN", "program": "dft", "known_error": "On metals with no moment on V to Ni or in an f shell in our tests, it told rightly whether a magnet has a net moment or is an antiferromagnet in 4 of 7, gave moments to 7 of 18 that have no magnetic order, and made weak magnets' moments several times too large. Its competing phases and elements may have used any of our builds. Put on one zero, their energies agreed within 0.13 meV per atom in nine of ten, but about one magnetic run in fifty ended in another state."}, "notes": ["The moments are spins alone, and a site's is that within a sphere whose radius is about 0.4 of its atom's shortest bond.", "The crystal's structure is within 0.1 Å of space group Immm.", "r²SCAN makes azides too stable beside N₂. So an azide can seem stable though the real one would release energy by giving off N₂."], "caution": "Some of these results are doubtful; see the notes after them.", "values": {"magnetic_order": "antiferromagnetic", "kind_of_order_is_decided_in_this_method": true, "net_moment_μB_per_formula_unit": 0.0, "site_moments_μB": {"N": [0.11, -0.11]}, "list_of_orders": [{"order": "the ground state's order", "energy_meV_per_magnetic_atom": -9.2}, {"order": "parallel spins", "energy_meV_per_magnetic_atom": 0}, {"order": "no moments", "energy_meV_per_magnetic_atom": 4.2}]}, "structure": {"cell": {"a": 7.891, "b": 3.865, "c": 4.332, "beta": 122.95}, "sites": [["K", "2a", 0, 0, 0], ["N", "4i", 0.4118, 0, 0.4116]], "relaxed_in": "r²SCAN", "starting_structure": "a calculated one from the Alexandria database"}, "ground_state": {"method": "r²SCAN", "program": "dft", "energy_above_hull_meV_per_atom": 0}, "notes_on_the_results": {"notes": ["By their coarse meshes of k-points, the list's energies can be several meV off.", "The crystal's relaxation began in space group I4/mmm with 3 atoms in the primitive cell, and didn't keep that symmetry.", "Spins are parallel out to 1.17 Å, and opposed in half of the N–N pairs at 3.61 Å and in none at 3.87 Å. Only some starts reach its moments, and DFT often gives such a metal moments that the real one lacks, so this one's may not be real.", "This is the lowest state found from five collinear starts. The list's distances and energies, per N, are from rougher runs with fewer k-points, on the structure relaxed from parallel spins. With the two compared states relaxed and with the full k-points, this state lies 12.5 meV per N below parallel spins."]}}